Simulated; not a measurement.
{"formula": "BaC2", "space_group": "I4/mmm", "property": "relaxed structure and ground state", "method": {"name": "r²SCAN+rVV10", "program": "dft", "in_general": "The crystal is relaxed with density functional theory in a plane-wave PAW code, using r²SCAN+rVV10, with spin. That is r²SCAN, a meta-GGA functional, with the nonlocal rVV10 term for dispersion forces. DFT starts from a learned potential's guess (PET-MAD or PET-OMat) where that lies near the starting structure, and from the starting structure too where the guess goes far. A few collinear magnetic orders are tried wherever a moment survives, and the relaxation keeps the starting symmetry unless such an order lowers it. All this is at 0 K, for perfectly ordered crystals, without zero-point energy, spin–orbit coupling or a Hubbard U."}, "structure": {"cell": {"a": 4.349, "c": 7.221}, "sites": [["Ba", "2a", 0, 0, 0], ["C", "4e", 0, 0, 0.4131]], "relaxed_in": "r²SCAN+rVV10", "starting_structure": "a calculated one from the Materials Project", "before_relaxation": {"space_group": "I4/mmm", "cell": {"a": 4.407, "c": 7.269}, "sites": [["Ba", "2a", 0, 0, 0], ["C", "4e", 0, 0, 0.413]]}}, "values": {"volume_Å3_per_atom": 22.76, "density_g_per_cm3": 3.92, "formation_energy_eV_per_atom": -0.082, "cohesive_energy_eV_per_atom": 5.96, "band_gap_eV": 1.83, "least_direct_gap_eV": 2.54, "magnetic_order": "none"}, "notes_on_the_results": {"notes": ["Relaxed BaC₂: space group I4/mmm, 3 atoms in the primitive cell, 22.76 Å³ per atom, 3.92 g/cm³", "Neighbours: Ba has 10 C (2 at 2.98 and 8 at 3.14 Å). C has 1 C at 1.26 Å and 5 Ba (1 at 2.98 and 4 at 3.14 Å).", "Formation energy: −0.082 eV per atom, from bcc Ba (space group Im-3m) and graphite (space group P6_3/mmc).", "Magnetism: no moments survive from a start with parallel spins.", "Band gap (r²SCAN+rVV10): 1.83 eV, indirect, from a point near k = (0.3, 0.03, 0.58) to the zone-boundary point k = (0.5, 0.5, 0). The least direct gap is 2.54 eV, at a point near k = (0.5, 0.5, 0.08). Here k is in the reciprocal axes of the conventional cell."]}, "run_times": {"this_calculation": ["r²SCAN+rVV10 single point, 2 runs (3 atoms): 6 s (600 k-points) and 7 s (128 k-points, spin-polarised) on 4 vCPUs (Intel Xeon).", "r²SCAN+rVV10 relaxation (3 atoms, 128 k-points, 6 steps): 9 s on 4 vCPUs (Intel Xeon).", "r²SCAN+rVV10 single point with band energies, 3 runs (3 atoms, 128 k-points): from 4 s (bands at 37 k-points) to 8 s (bands at 90 k-points) on 4 vCPUs (Intel Xeon), summing to 17 s.", "Together these used 2.6 vCPU-minutes."]}}